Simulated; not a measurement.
{"formula": "RbAg2SbSe4", "space_group": "I-42m", "property": "band gap", "method": {"name": "HSE06, without phonons or spin–orbit coupling, but for the values that name the coupling", "program": "dft", "known_error": "In our tests on 80 compounds of Cu or Ag, HSE06 missed the measured gap by 0.35 eV on average, and was usually too narrow."}, "notes": ["The change that spin–orbit coupling makes to the gap is from HSE06 made self-consistent with it.", "Coordinates of k are in the reciprocal axes of the conventional cell."], "structure": {"cell": {"a": 7.202, "c": 8.834}, "sites": [["Rb", "2a", 0, 0, 0], ["Ag", "4d", 0, 0.5, 0.25], ["Sb", "2b", 0, 0, 0.5], ["Se", "8i", 0.2007, 0.2007, 0.3378]], "relaxed_in": "r²SCAN+rVV10", "starting_structure": "a calculated one from the Alexandria database"}, "values": {"band_gap_eV": 0.73, "gap_type": "indirect", "valence_top_at": "zone-boundary point k = (0, 0, 1)", "conduction_bottom_at": "Γ", "least_direct_gap_eV": 1.33, "least_direct_gap_at": "zone-boundary point k = (0, 0, 1)", "band_gap_with_spin_orbit_eV": 0.73, "least_direct_gap_with_spin_orbit_eV": 1.34}, "ground_state": {"method": "r²SCAN+rVV10", "program": "dft", "energy_above_hull_meV_per_atom": 34, "band_gap_eV": 0.16, "band_gap_with_spin_orbit_eV": 0.16, "magnetic_order": "none"}, "run_times": {"this_property": ["HSE06 single point with band energies (8 atoms, 75 k-points, bands at 2 k-points): 31 s on 16 vCPUs (Intel Xeon).", "HSE06 single point, 2 runs (8 atoms): 11 s (16 k-points) and 19 s (75 k-points) on 16 vCPUs (Intel Xeon).", "HSE06+SOC single point (8 atoms, 16 k-points): 73 s on 16 vCPUs (Intel Xeon).", "Together these used 36 vCPU-minutes."]}}